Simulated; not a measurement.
{"title": "The residual resistivity of W (bcc) with Si on sites of W, 12.0 for each 100 of all its sites", "composition, at.%": {"W": 88.0, "Si": 12.0}, "the perfect crystal": "W (bcc), Im-3m (229)", "series": ["The residual resistivity of W (bcc) with Si on sites of W", "The residual resistivity of W (bcc) with defects, about 12 for each 100 of all the crystal's sites", "The residual resistivity of metals with Si on sites of the host, about 12 for each 100 of all the crystal's sites"], "method": "The Kubo–Greenwood formula, summed by our own script on the levels and velocities of plane-wave PAW DFT in VASP 6.6.1, in r²SCAN, PBEsol and LDA, all on structures that PBEsol relaxed at 400 eV on 2×2×2 k-points. Each method has one self-consistent run on each cell, on 8 other inequivalent k-points, at 400 eV, with a Gaussian smearing of 0.1 eV and the PBE PAW datasets Si and W. The runs have no spin, and no moments were tried. A periodic cell conducts perfectly by itself, so each one's conductivity, as a mean over directions, was summed with an added scattering rate η of 0.1 to 0.5 eV (a Lorentzian's half width), and fitted to 1/(ρ + aη) + cη. The result is the cells' mean ρ, and the extrapolation is our own. The atoms are at rest, so it leaves out phonons, as well as grain boundaries, surfaces, spin–orbit coupling and localisation beyond the cell.", "structures found by": "Three supercells of different shapes each had 200 W sites. In each, 24 random W atoms were replaced by Si. Each cell was shaken and relaxed on the learned potential PET-MAD, and PBEsol then relaxed its atoms and its cell. The disorder is frozen in, and wasn't annealed. We didn't calculate whether the crystal would hold so much, or would hold it in this form, so a real film may instead have other defects, clusters or a second phase.", "our tests": "We compared about 680 of our results with about 3 defects for each 100 sites, in PBEsol, with the dilute limit by another method and program, which they needn't match exactly. In hosts with ample carriers, about 530 defects with no spin gave a median of 0.99 times that limit, with four fifths between 0.78 and 1.22 times, and all between 0.3 and 2.5. Another 70 weak scatterers, whose limit is under 5 µΩ·cm, gave 0.8 to 2.3 times, and 34 that were run with spin 0.2 to 1.9. In semimetals and other hosts with few carriers, 46 gave 0.1 to 3.3 times. That leaves out the cases that we call unresolved and ten whose guests lay in another place, and no larger amount was compared. The functionals share these errors, so their spread is no bound on them.", "lab check": "This method narrowly passed its lab check on crystals. r²SCAN (or PBEsol, for three with moments) was off by a factor of 1.32 on average, where our limit for passing is 1.35, against the measured residual resistivities of 21 crystals with 2 to 26% of vacancies or solutes. It gave 0.6 to 1.3 times the measured value, but 3.5 times for one nitride whose perfect crystal is unstable. It put in the right order all ten pairs that differ only in amount, and whose measured values differ by over 20%. None had interstitials or exchanged atoms, and none was of NiAl, TiN, Ru, Mo, Rh or Ir.", "doubts": ["Spin–orbit coupling, which these values lack, raised the resistivity of a lone defect of their sort by 50% in our other runs."], "results": {"r²SCAN": {"the residual resistivity, in µΩ·cm": 122, "the same from each cell alone, µΩ·cm": [121, 130, 115], "the same from η of 0.2 to 0.6 eV, µΩ·cm": 123, "the same for the perfect crystal, which should give zero, µΩ·cm": 0.1, "states at the Fermi level, per eV and atom": 0.41, "the perfect crystal's states there": 0.4}, "PBEsol": {"the residual resistivity, in µΩ·cm": 117, "the same from each cell alone, µΩ·cm": [117, 126, 108], "the same from η of 0.2 to 0.6 eV, µΩ·cm": 118, "the same for the perfect crystal, which should give zero, µΩ·cm": 0.1, "states at the Fermi level, per eV and atom": 0.45, "the perfect crystal's states there": 0.44}, "LDA": {"the residual resistivity, in µΩ·cm": 114, "the same from each cell alone, µΩ·cm": [114, 122, 104], "the same from η of 0.2 to 0.6 eV, µΩ·cm": 115, "the same for the perfect crystal, which should give zero, µΩ·cm": 0.1, "states at the Fermi level, per eV and atom": 0.46, "the perfect crystal's states there": 0.45}}, "the methods' range, as % of their mean": 7, "the resistivity over the number of defects for each 100 of all the sites, µΩ·cm": {"r²SCAN": 10, "PBEsol": 9.8, "LDA": 9.5}, "each element's rough share of the states at the Fermi level within the atoms' spheres, in r²SCAN, %": {"W": 99, "Si": 1}, "the relaxed cells, in PBEsol": {"density, g/cm³": 18.1, "the perfect crystal's density, g/cm³": 19.7, "swelling over the perfect crystal with as many sites, % by volume (unsure by 0.5 points or more)": -2.2, "the largest principal strain of any cell against the perfect crystal, at equal volumes, % (unsure by up to 2 points)": 0.3, "rms move of the atoms from their sites, Å": 0.04, "shortest and typical distance from an atom of the first element to the nearest of the second, Å": {"Si–Si": [2.66, 3.03], "Si–W": [2.6, 2.66], "W–W": [2.62, 2.68]}}, "the first cell": {"vectors, Å": [[-3.115, -6.235, -12.511], [3.121, -12.463, 6.251], [-14.012, -1.551, 4.686]], "atoms, Å": [["Si", -1.53, -14.1, -7.86], ["Si", -12.48, -12.48, -6.19], ["Si", -12.46, -18.67, 0.02], ["Si", -9.36, -15.58, -3.09], ["Si", -13.94, -13.95, -1.59], ["Si", -9.36, -9.37, -6.28], ["Si", -1.61, -7.85, -7.88], ["Si", 0.02, -12.45, -3.13], ["Si", -6.24, -15.58, 3.12], ["Si", 0.01, -12.45, 0.05], ["Si", -14.0, -7.72, -1.6], ["Si", -12.42, -9.4, -0.02], ["Si", -3.09, -6.24, -3.19], ["Si", -3.11, -12.44, 3.13], ["Si", -12.5, -9.31, 3.17], ["Si", -10.83, -10.95, 4.74], ["Si", -3.09, -6.23, 0.05], ["Si", -6.22, -12.51, 6.25], ["Si", -9.43, -6.25, 3.05], ["Si", -6.18, -6.23, 3.11], ["Si", -1.55, -1.56, -1.55], ["Si", -9.31, -12.44, 9.32], ["Si", -6.25, -9.26, 6.18], ["Si", -1.6, -7.8, 4.69], ["W", -9.38, -18.67, -3.16], ["W", -7.81, -17.13, -4.72], ["W", -6.27, -15.6, -6.26], ["W", -6.26, -18.71, -3.16], ["W", -4.64, -17.13, -4.71], ["W", -3.11, -15.57, -6.27], ["W", -1.51, -17.13, -4.7], ["W", -14.0, -14.05, -4.67], ["W", -13.98, -17.13, -1.59], ["W", -12.45, -15.6, -3.14], ["W", -10.89, -14.03, -4.68], ["W", -9.39, -12.48, -6.28], ["W", -7.78, -10.92, -7.81], ["W", -6.24, -9.36, -9.38], ["W", -4.66, -7.79, -10.99], ["W", -10.92, -17.15, -1.56], ["W", -7.79, -14.03, -4.7], ["W", -6.25, -12.46, -6.26], ["W", -4.66, -10.95, -7.82], ["W", -3.12, -9.37, -9.39], ["W", -7.79, -17.14, -1.57], ["W", -6.26, -15.58, -3.13], ["W", -4.66, -14.02, -4.74], ["W", -3.09, -12.48, -6.27], ["W", -1.54, -10.94, -7.83], ["W", -4.67, -17.13, -1.58], ["W", -3.11, -15.57, -3.14], ["W", -1.53, -14.0, -4.76], ["W", -0.01, -15.51, -3.13], ["W", -15.56, -9.33, -6.26], ["W", -14.04, -7.78, -7.82], ["W", -14.03, -10.9, -4.69], ["W", -12.44, -9.38, -6.26], ["W", -10.92, -7.8, -7.82], ["W", -12.44, -12.46, -3.16], ["W", -10.9, -10.9, -4.69], ["W", -7.78, -7.79, -7.83], ["W", -6.24, -6.23, -9.4], ["W", -12.47, -15.56, -0.03], ["W", -10.94, -14.02, -1.57], ["W", -9.34, -12.49, -3.14], ["W", -7.79, -10.91, -4.69], ["W", -6.24, -9.35, -6.26], ["W", -4.64, -7.81, -7.84], ["W", -3.13, -6.23, -9.37], ["W", -10.91, -17.11, 1.57], ["W", -9.35, -15.58, -0.02], ["W", -7.79, -14.01, -1.56], ["W", -6.21, -12.46, -3.14], ["W", -4.65, -10.91, -4.7], ["W", -3.11, -9.35, -6.26], ["W", -7.8, -17.14, 1.56], ["W", -6.22, -15.58, 0.01], ["W", -4.66, -14.01, -1.59], ["W", -3.06, -12.45, -3.12], ["W", -1.52, -10.9, -4.71], ["W", -3.1, -15.57, 0.0], ["W", -1.55, -14.01, -1.57], ["W", 0.01, -15.54, 0.0], ["W", -14.03, -7.8, -4.68], ["W", -12.51, -6.25, -6.27], ["W", -14.01, -10.9, -1.58], ["W", -12.48, -9.33, -3.11], ["W", -10.92, -7.79, -4.7], ["W", -9.37, -6.25, -6.26], ["W", -12.45, -12.42, -0.01], ["W", -10.89, -10.91, -1.57], ["W", -9.35, -9.35, -3.16], ["W", -7.78, -7.8, -4.69], ["W", -6.23, -6.23, -6.26], ["W", -4.67, -4.67, -7.83], ["W", -12.45, -15.57, 3.14], ["W", -10.95, -14.02, 1.56], ["W", -9.35, -12.46, 0.01], ["W", -7.77, -10.9, -1.56], ["W", -6.21, -9.34, -3.12], ["W", -4.64, -7.79, -4.72], ["W", -3.09, -6.22, -6.24], ["W", -9.32, -15.57, 3.11], ["W", -7.81, -14.0, 1.56], ["W", -6.22, -12.46, 0.01], ["W", -4.65, -10.9, -1.58], ["W", -3.08, -9.32, -3.13], ["W", -1.48, -7.78, -4.72], ["W", -4.67, -14.01, 1.55], ["W", -3.08, -12.45, 0.03], ["W", -1.52, -10.9, -1.58], ["W", -13.99, -10.9, 1.58], ["W", -1.54, -14.01, 1.58], ["W", 1.57, -14.02, 1.59], ["W", -15.57, -6.24, -3.16], ["W", -12.46, -6.22, -3.13], ["W", -10.92, -7.79, -1.57], ["W", -9.32, -6.22, -3.12], ["W", -7.78, -4.68, -4.7], ["W", -12.45, -12.43, 3.13], ["W", -10.9, -10.9, 1.58], ["W", -9.35, -9.35, -0.01], ["W", -7.79, -7.78, -1.56], ["W", -6.19, -6.22, -3.12], ["W", -4.67, -4.67, -4.71], ["W", -10.92, -14.0, 4.68], ["W", -9.32, -12.44, 3.15], ["W", -7.78, -10.9, 1.58], ["W", -6.22, -9.33, 0.02], ["W", -4.63, -7.78, -1.57], ["W", -1.53, -4.67, -4.72], ["W", -9.33, -15.57, 6.25], ["W", -7.8, -14.02, 4.68], ["W", -6.2, -12.47, 3.15], ["W", -4.67, -10.89, 1.55], ["W", -3.09, -9.32, -0.01], ["W", -1.51, -7.77, -1.56], ["W", -4.65, -14.03, 4.68], ["W", -1.54, -10.89, 1.57], ["W", 0.01, -9.37, 0.0], ["W", -1.52, -14.01, 4.69], ["W", 0.0, -12.47, 3.11], ["W", -12.42, -12.44, 6.26], ["W", -14.02, -4.66, -1.57], ["W", -14.03, -7.8, 1.56], ["W", -12.46, -6.24, 0.0], ["W", -10.91, -4.68, -1.56], ["W", -10.97, -7.84, 1.55], ["W", -9.33, -6.23, 0.05], ["W", -7.79, -4.69, -1.56], ["W", -6.25, -3.09, -3.12], ["W", -9.37, -9.32, 3.13], ["W", -7.78, -7.79, 1.57], ["W", -6.19, -6.23, 0.02], ["W", -4.65, -4.68, -1.57], ["W", -3.12, -3.15, -3.12], ["W", -10.9, -14.01, 7.8], ["W", -9.29, -12.45, 6.29], ["W", -7.79, -10.89, 4.7], ["W", -6.24, -9.32, 3.17], ["W", -4.66, -7.79, 1.57], ["W", -1.54, -4.67, -1.55], ["W", -7.78, -14.03, 7.82], ["W", -4.69, -10.9, 4.69], ["W", -3.12, -9.37, 3.12], ["W", -1.53, -7.79, 1.59], ["W", -0.03, -6.24, -0.01], ["W", -3.15, -12.46, 6.23], ["W", -1.53, -10.87, 4.68], ["W", 0.01, -9.34, 3.13], ["W", -0.01, -12.47, 6.24], ["W", 1.6, -10.9, 4.7], ["W", -14.02, -4.68, 1.56], ["W", -12.43, -6.24, 3.14], ["W", -10.92, -4.66, 1.55], ["W", -9.34, -3.09, -0.02], ["W", -12.42, -9.35, 6.24], ["W", -10.9, -7.8, 4.7], ["W", -7.79, -4.68, 1.57], ["W", -6.23, -3.12, 0.0], ["W", -10.89, -10.9, 7.79], ["W", -9.29, -9.33, 6.25], ["W", -7.85, -7.71, 4.64], ["W", -4.67, -4.66, 1.56], ["W", -3.12, -3.15, 0.0], ["W", -7.73, -10.85, 7.77], ["W", -4.65, -7.77, 4.69], ["W", -3.13, -6.24, 3.1], ["W", -1.52, -4.68, 1.58], ["W", 0.0, -3.14, 0.01], ["W", 0.01, -6.27, 3.12], ["W", -12.49, -3.1, 3.13], ["W", -12.42, -6.23, 6.26], ["W", -10.89, -4.69, 4.69], ["W", -9.36, -3.13, 3.12], ["W", -7.79, -1.56, 1.58], ["W", -7.84, -4.74, 4.65], ["W", -6.24, -3.16, 3.15], ["W", -4.67, -1.55, 1.56], ["W", -13.99, -20.23, -1.58]]}, "run_times": ["relaxations with the learned potential PET-MAD, and not DFT, 4 runs (200 atoms): 23 to 25 s each on 4 vCPUs (AMD EPYC, Intel Xeon).", "PBEsol relaxation, in VASP, 4 runs (200 atoms): 775 to 3,859 s each on 32 vCPUs (AMD EPYC, Intel Xeon).", "r²SCAN single point with optical matrix elements, in VASP, 6 runs (200 atoms): 1,605 to 2,554 s each on 32 vCPUs (AMD EPYC, Intel Xeon).", "PBEsol single point with optical matrix elements, in VASP, 6 runs (200 atoms): 1,462 to 2,302 s each on 32 vCPUs (AMD EPYC, Intel Xeon).", "LDA single point with optical matrix elements, in VASP, 6 runs (200 atoms): 1,051 to 1,614 s each on 32 vCPUs (AMD EPYC, Intel Xeon)."]}